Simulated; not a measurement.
{"formula": "HoZn3P3", "space_group": "P6_3/mmc", "property": "refractive index and optical absorption", "method": {"name": "r²SCAN by independent particles, moved to HSE06's gap, without excitons, local fields, phonons or spin–orbit coupling", "program": "our DFT code", "known_error": "We have no test with 4f electrons held in the core, and in our tests on 54 other crystals with direct gaps over 1.2 eV, it missed the refractive index measured below the gap by 3% on average."}, "notes": ["The 4f electrons of Ho are held in the core, so every transition from or to them is missing, and the real crystal can absorb light below these onsets.", "The onsets share the error of HSE06's gap. In our tests on six semiconductors with 4f electrons in the core, HSE06's gap was narrower than the measured one, mostly an edge of absorption, by 0.35 eV on average and by up to 0.6.", "The remaining notes are on the crystal's structure and ground state.", "Ho is calculated as trivalent, with its 4f electrons held in the core, so their moment and levels are left out. Its PAW file is pslibrary's, regenerated with an added f projector that was set by agreement with VASP."], "caution": "Some of these results are doubtful; see the notes after them.", "structure": {"cell": {"a": 3.963, "c": 19.732}, "sites": [["Ho", "2a", 0, 0, 0], ["Zn", "2c", "1/3", "2/3", 0.25], ["Zn", "4f", "1/3", "2/3", 0.6286], ["P", "2d", "1/3", "2/3", 0.75], ["P", "4f", "1/3", "2/3", 0.084]], "relaxed_in": "r²SCAN", "starting_structure": "a calculated one from the Materials Project"}, "values": {"refractive_index_at_long_wavelengths": 3.3, "electronic_permittivity": 10.9, "refractive_index_at_589_nm": 4.04, "refractive_index_at_589_nm_by_polarisation": {"across c": 4.03, "along c": 4.05}, "birefringence_at_long_wavelengths": 0.036, "birefringence_at_589_nm": 0.022, "abbe_number": null, "onset_of_direct_absorption_at_1_per_μm_eV": 2.11, "onset_above_band_gap_eV": 1.32, "onset_of_direct_absorption_at_10_per_μm_eV": 2.4, "direct_absorption_at_589_nm_per_μm": 0.83, "efficiency_of_an_ideal_solar_cell_0.5_μm_thick_by_direct_absorption_percent": 5.4}, "ground_state": {"method": "r²SCAN", "program": "our DFT code", "energy_above_hull_meV_per_atom": 0, "magnetic_order_without_4f_moments": "none"}, "notes_on_the_results": {"notes": ["Every transition is moved up by 0.47 eV, which makes the least direct gap 1.99 eV, as in HSE06. The band gap in HSE06 is 0.79 eV, and without phonons nothing is absorbed between the two.", "The transition across r²SCAN's least direct gap, at Γ, is weak: its Kane energy 2|p|²/m is 0.14 eV, as a mean over polarisations (0.20 across c and 0.00 along c). That is summed over the 2 transitions within about 0.03 eV of the lowest. The first transition at that point whose mean Kane energy is 1 eV or more lies 0.17 eV higher.", "Some polarisation reaches 1 per μm at 2.10 eV, and at 2.28 eV all of them do, a spread of 0.18 eV. By axis, it is first reached at 2.10 eV across c and 2.28 eV along c.", "Up to 9 eV, the mean ε₂, smoothed by 0.1 eV, has peaks of 19 at 3.4 eV and 15 at 5.2 eV.", "Light of 589 nm lies above the direct gap, so the index there is the real part of a complex one, which we haven't tested and which can change fast with the wavelength. The mean index rises by 0.5411 from 656 to 486 nm, for an Abbe number of 5.6, which doesn't count, since the crystal absorbs at or near those wavelengths.", "Sunlight (AM1.5G) offers 54.9 mA/cm² above the band gap of 0.79 eV, of which a film 500 nm thick on a mirror, with no reflection at its front, absorbs 12.4 by direct transitions. With only the radiative loss of a perfect absorber with that gap, a film's efficiency would be 5.4%. With so indirect a gap a real film also absorbs with a phonon's help, as silicon does, and could be far more efficient.", "The remaining notes are on the crystal's structure and ground state.", "In r²SCAN, a gap as narrow as this crystal's is often half the real one, or less."]}, "run_times": {"this_property": ["Our DFT code, HSE06 single point with band energies (14 atoms, 98 k-points, bands at 3 k-points): 1.9 min on 16 vCPUs (AMD EPYC).", "Our DFT code, r²SCAN single point with independent-particle optics (14 atoms, 162 k-points, 125 bands, k·p interpolation between the k-points): 2.0 min on 4 vCPUs (Intel Xeon).", "Our DFT code, r²SCAN single point with independent-particle optics (14 atoms, 162 k-points, 1 k-point for the optics, 33 empty bands): 40 s on 4 vCPUs (Intel Xeon).", "Together these used 41 vCPU-minutes."]}}